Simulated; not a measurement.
{"formula": "PoSe", "space_group": "P1", "property": "electric field gradients and quadrupole couplings", "method": {"name": "r²SCAN+rVV10", "program": "dft", "known_error": "In our tests on 74 crystals, 83 quadrupole couplings of various elements lay typically 10% from the measured ones, and within 25% four times in five, though small ones can be far off."}, "notes": ["The gradients are for atoms at rest. Vzz is the tensor's principal value of largest size. A site's number counts its element's sites in the structure's order.", "Spin–orbit coupling is left out, which can move the gradients at and beside Po. In our tests it moved some heavy elements' by next to nothing, and Bi's in Bi₂Se₃ by over half.", "We haven't compared a gradient at Po1, Po2 and Po3 with measurement, so the known error doesn't cover it.", "The remaining notes are on the crystal's structure and ground state.", "Rough estimates, from structures that learned potentials relaxed, put some other structures of this formula higher, and DFT didn't calculate them.", "Nearly all the compounds of Po from which the hull is built are copies of like elements' compounds, so a missing competing phase is likelier than usual.", "The ground state's two gaps alone don't show whether spin–orbit coupling has inverted the bands.", "Without spin–orbit coupling, the gap in r²SCAN+rVV10 of a compound of Pb, Bi or Po can be far wider than the real one, as it is in PbTe and Bi₂Te₃.", "With spin–orbit coupling a gap in r²SCAN+rVV10 is usually too narrow, unless the bands are inverted, so it needn't be nearer the real one than the gap without."], "caution": "Some of these results are doubtful; see the notes after them.", "values": {"sites": {"Po1": {"Vzz_1e21_V_per_m2": -218, "asymmetry": 0.04, "Vzz_axis": "at 88° to its shortest bond (to Se)"}, "Po2": {"Vzz_1e21_V_per_m2": -149, "asymmetry": 0.26, "Vzz_axis": "at 89° to its shortest bond (to Se)"}, "Po3": {"Vzz_1e21_V_per_m2": 104, "asymmetry": 0.96, "Vzz_axis": "towards a neighbouring Se"}, "Se1": {"Vzz_1e21_V_per_m2": 35.2, "asymmetry": 0.66}, "Se2": {"Vzz_1e21_V_per_m2": 18.1, "asymmetry": 0.89}, "Se3": {"Vzz_1e21_V_per_m2": 34.7, "asymmetry": 0.64}}}, "structure": {"cell": {"a": 4.188, "b": 4.424, "c": 11.323, "alpha": 88.31, "beta": 89.6, "gamma": 62.54}, "sites": [["Po", "1a", 0, 0, 0], ["Po", "1a", -0.0033, 0.9803, 0.5206], ["Po", "1a", 0.6728, 0.6909, 0.3396], ["Se", "1a", 0.4231, 0.2261, 0.6866], ["Se", "1a", 0.4366, 0.2047, 0.165], ["Se", "1a", 0.6492, 0.78, 0.8388]], "relaxed_in": "r²SCAN+rVV10", "starting_structure": "a guess, made by putting other elements into another crystal's structure, with its cell estimated from like compounds, by learned potentials and a fit to DFT's volumes"}, "ground_state": {"method": "r²SCAN+rVV10", "program": "dft", "energy_above_hull_meV_per_atom": 1, "magnetic_order": "none"}, "notes_on_the_results": {"notes": ["By Löwdin's projections, Po1's p orbital along the axis of Vzz holds 1.73 electrons, and the two across it 0.94 each on average; Po2's p orbital along the axis of Vzz holds 1.62 electrons, and the two across it 1.07 each on average; Po3's p orbital along the axis of Vzz holds 1.02 electrons, and the two across it 1.40 each on average. These counts move charge from anions to cations, so they compare only between sites with like neighbours, and to about 0.03 electron. In our tests such counts followed large changes of a gradient, but not always those of about 10%.", "Where the asymmetry is near 1, Vzz's sign and axis say little."]}, "run_times": {"this_property": ["r²SCAN+rVV10 single point with electric field gradients (6 atoms, 243 k-points): 40 s on 16 vCPUs (Intel Xeon).", "r²SCAN+rVV10 single point (6 atoms, 243 k-points): 41 s on 16 vCPUs (Intel Xeon).", "Together these used 22 vCPU-minutes."]}}